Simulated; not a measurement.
{"formula": "SrPtIn6", "space_group": "P4/mmm", "property": "surface energy and work function", "of": {"face": "(1 0 2)", "termination": "In, with In at 0.40 Å and In at 0.50 Å beneath it as cut"}, "method": {"name": "r²SCAN on a slab", "program": "dft", "known_error": "In our r²SCAN tests, work functions were 0.2 eV too low on average and up to 0.7 (37 faces of 16 crystals), and five elements' mean surface energies within 21% of measurement; compounds' are untested."}, "notes": ["The surface stress is rough: in our test on one face of a metal, it went from 0.8 to 1.9 N/m with the mesh and the thickness.", "The cut breaks 16.0 Sr–In (3.60 to 3.93 Å), 12.8 In–In (2.76 to 3.33 Å) and 3.2 Pt–In (2.80 Å) bonds per nm², for the two new faces together.", "The slab is bare and stoichiometric. A learned potential (PET-OMat) chose its cut and starting positions, from which r²SCAN relaxed it. A reconstruction may have been missed, and no other thickness was tried.", "The values leave out spin–orbit coupling."], "structure": {"cell": {"a": 4.709, "c": 9.338}, "sites": [["Sr", "1a", 0, 0, 0], ["Pt", "1b", 0, 0, 0.5], ["In", "2h", 0.5, 0.5, 0.1478], ["In", "4i", 0, 0.5, 0.3371]], "relaxed_in": "r²SCAN", "starting_structure": "a calculated one from the Open Quantum Materials Database", "slab": {"atoms": 32, "thickness_A": 13.3, "surface_cell": {"a": 4.71, "b": 13.26, "gamma": 90.0}}}, "values": {"surface_energy_J_per_m2": 0.6, "work_function_eV": 4.03, "tensile_surface_stress_averaged_over_directions_N_per_m": 1.1, "outer_atoms_move_out_from_slab_middle_A": {"In": -0.33}}, "ground_state": {"method": "r²SCAN", "program": "dft", "energy_above_hull_meV_per_atom": 5, "magnetic_order": "none"}, "run_times": {"this_property": ["The learned potential PET-OMat, first guess at the structure, which DFT may not use (8 atoms): 13 s on 4 vCPUs (Intel Xeon).", "The learned potential PET-OMat, screening and relaxations of candidate slabs, 3 runs (at most 112 atoms): from 35 s (1 face) to 4.5 min (12 faces) on 16 vCPUs (Intel Xeon), summing to 5.8 min.", "r²SCAN relaxation in a fixed cell, 6 runs (cell with vacuum): from 20 s (16 atoms, 64 k-points, 4 steps) to 53 s (32 atoms, 24 k-points, 5 steps) on 16 vCPUs, summing to 4.1 min.", "r²SCAN single point, 8 runs: from 18 s (8 atoms, 1,200 k-points) to 60 s (32 atoms, 60 k-points, cell with vacuum) on 16 vCPUs, summing to 5.3 min.", "r²SCAN single point, 2 runs (8 atoms, 1,008 k-points): 26 to 46 s each on 4 vCPUs (Intel Xeon).", "Together these used 4.2 vCPU-hours.", "These runs were for 6 cuts of its faces together."]}}